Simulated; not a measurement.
{"formula": "(H3O)2H2P2O6", "space_group": "Pccn", "property": "band gap", "method": {"name": "HSE06, without phonons or spin–orbit coupling, but for the values that name the coupling", "program": "dft", "known_error": "In our tests on crystals of molecules or rare-gas atoms, HSE06's gap was 2 to 4.6 eV narrower than our G₀W₀'s and 3.8 narrower than one measured band gap, though 0.3 above one edge of absorption."}, "notes": ["HSE06's band edges were sought on its k-mesh, at points where the ground state's bands lie at or near their edges, and where its own levels pointed to a narrower gap. So a place that symmetry doesn't fix is usually taken from those bands, and is only rough.", "Coordinates of k are in the reciprocal axes of the conventional cell."], "structure": {"cell": {"a": 6.407, "b": 11.337, "c": 9.377}, "sites": [["H", "8e", 0.0058, 0.2229, 0.0748], ["H", "8e", 0.1297, 0.0975, 0.4203], ["H", "8e", 0.147, 0.0523, 0.8562], ["H", "8e", 0.146, 0.531, 0.8362], ["P", "8e", 0.0808, 0.7387, 0.7046], ["O", "8e", -0.0042, 0.7095, 0.0671], ["O", "8e", -0.0045, 0.6825, 0.3288], ["O", "8e", 0.036, 0.6085, 0.7264], ["O", "8e", 0.2207, 0.0239, 0.4061]], "relaxed_in": "r²SCAN+rVV10", "starting_structure": "a measured one from the Crystallography Open Database"}, "values": {"band_gap_eV": 7.45, "gap_type": "indirect", "valence_top_at": "zone-boundary point k = (0.5, 0.5, 0)", "conduction_bottom_at": "Γ", "least_direct_gap_eV": 7.69, "least_direct_gap_at": "near k = (0.27, 0, 0)", "band_gap_with_spin_orbit_eV": 7.45}, "ground_state": {"method": "r²SCAN+rVV10", "program": "dft", "energy_above_hull_meV_per_atom": 39, "band_gap_eV": 6.34, "magnetic_order": "none"}, "notes_on_the_results": {"notes": ["Spin–orbit coupling doesn't change the gap in r²SCAN on this structure, and so is taken not to change HSE06's.", "The remaining notes are on the crystal's structure and ground state.", "Its volume ends 6% smaller than in the measured structure from which it began. The calculation leaves out thermal and zero-point expansion."]}, "run_times": {"this_property": ["HSE06 single point with band energies (72 atoms, 12 k-points, bands at 7 k-points): 67 s on 32 vCPUs (Intel Xeon).", "r²SCAN single point, 2 runs (72 atoms): 11 s (60 k-points) and 18 s (18 k-points) on 16 vCPUs.", "r²SCAN single point with band energies, 3 runs (72 atoms, 18 k-points): from 10 s (bands at 7 k-points) to 29 s (bands at 55 k-points) on 16 vCPUs, summing to 50 s.", "r²SCAN+SOC single point with band energies (72 atoms, 18 k-points, with a search for the band edges over many further k-points): 23 s on 16 vCPUs (AMD EPYC).", "Together these used 63 vCPU-minutes.", "Of these, the runs added for a study of the band edges with spin–orbit coupling (methods run: r²SCAN, r²SCAN+SOC) used 27 vCPU-minutes.", "A calculation may also rest on runs that weren't added for it."]}}